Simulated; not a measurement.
{"compound": "Dy2(C7H11O4)6", "formula": "C42H66Dy2O24", "g_per_mol": 1280.0, "ligands_with_charges_guessed_from_their_bond_lengths": {"C7H11O4": "CCOC(=O)C=C([O-])OCC, bound 4 by 2 O, 2 by 3 O to 2 metal atoms"}, "crystal": "The start is a measured structure (at 113 K, Milanov et al., 2011, doi:10.1039/c0dt00455c; COD 7014328). As it's used here, it's in P-1 and is made of molecules, with 2 C42H66Dy2O24 in a primitive cell.", "method": "Plane-wave PAW DFT in VASP 6.6.1, at 520 eV, without spin–orbit coupling. rev-vdW-DF2 relaxed the crystal, with its cell and in its starting symmetry unless a mode at Γ proved clearly unstable, and the free molecule. r²SCAN-D4, r²SCAN+rVV10 and, in all but the dearest crystals, PBE0-D4 are single points on those structures. The compound is taken to stay this crystal and to evaporate whole: melting, other crystal forms, the loss of a ligand and decomposition weren't calculated, so a value doesn't show that it can be sublimed. Each molecule is in a cube that keeps it over 9 Å from its images, with a dipole correction. The crystal's k-mesh is 2×2×2 for its energies, in a primitive cell of 13.6×13.7×14.1 Å, and repeats over at least 10.5 Å for its relaxation. This crystal has no PBE0-D4, as it would probably have taken over 10 hours on the one machine of 32 CPUs that a run has. No other size of molecule was tried in the vapour. Its vibrations weren't calculated, so it has no vapour pressure, and the crystal's stability is untested.", "known_errors": ["In a check against measurements, rev-vdW-DF2 met our marks for enthalpies and temperatures, but missed our mark for changes between like compounds. They're mostly halides, carbonyls, cyclopentadienyls and β-diketonates, with no amide or alkoxide. Some vibrations, single points and gases' shapes were redone after its first scores.", "On 69 measured crystals the enthalpy's mean error was 13% in rev-vdW-DF2, 13% in r²SCAN-D4, 19% in r²SCAN+rVV10 and 11% in PBE0-D4, with biases of +8%, +3%, +17% and +3%. Part of that is the measurements', as two of one compound differ by 13% on average, in the 39 that have several. In rev-vdW-DF2 the change between 92 like pairs was off by 14 kJ/mol (81% of its mean size), with the right sign in 40 of the 53 changes of 10 kJ/mol or more.", "On 29, the kelvins at which a measured pressure is reached were off by 8%, 12%, 8% and 12%, in that order of methods, and the pressures by a mean 1.0, 1.6, 1.0 and 1.7 powers of ten. For the 16 metal-organics, hypothetical packings included, log10 of the calculated pressure over the measured one averaged +1.2, +1.9, +0.1 and +2.4, and 9 M(acac)3's entropies of sublimation were 12 to 20% too high, which r²SCAN+rVV10's high enthalpies offset.", "Hypothetical packings were off by 24% in 25 enthalpies and 15% in 6 temperatures, in rev-vdW-DF2. The worst temperature, ZrBr4's, was off by -44%.", "A second DFT program, our DFT code, repeated 44 early crystals' static energies on the same structures. It differed by a mean 1.5% in r²SCAN+rVV10, but was always lower in rev-vdW-DF2: by 4 to 7% for compounds with carbon, and by up to 18% for halides.", "In small crystals, 680 eV (six tested) or finer grids (five) moved the static energies by 0.6% at most. Another 3 Å on the least vacuum and the mesh's least repeat (eleven) moved them by up to 0.3%, or 2% in SbI3. A larger cell for the vibrations moved six crystals' entropies by up to 1.6%, and their lowest optical modes by up to 7%, but in 39 whose first cell had forces of over 0.04 eV/Å it moved the entropy by up to 6%, and in 17 of those a low mode by 10 to 58%. ", "For a random 30 early molecules of over 35 atoms, a longer search of the gas's shapes, from another seed, gained at most 0.6 kJ/mol (0.3% of the static energy). "], "spin": {"net_unpaired_electrons": "0", "about": "No other spin of the crystal's own molecule was calculated. The monomer's spin was chosen separately. The 4f shell of Dy is held in the core, and isn't counted."}, "sublimation": [{"change": "Dy2(C7H11O4)6, crystal → Dy2(C7H11O4)6, gas", "static_energy_kJ_per_mol": {"rev-vdW-DF2": 254.4, "r²SCAN-D4": 226.9, "r²SCAN+rVV10": 265.2, "range": "38.3 kJ/mol, 15% of their mean size"}, "enthalpy_at_298_K_kJ_per_mol_guessed_as_2RT_less": {"rev-vdW-DF2": 249.4, "r²SCAN-D4": 222.0, "r²SCAN+rVV10": 260.2, "range": "38.2 kJ/mol, 16% of their mean size"}}, {"change": "1/2 Dy2(C7H11O4)6, crystal → DyC21H33O12 (the monomer), gas", "static_energy_kJ_per_mol": {"rev-vdW-DF2": 207.9, "r²SCAN-D4": 195.6, "r²SCAN+rVV10": 222.2, "range": "26.6 kJ/mol, 13% of their mean size"}, "enthalpy_at_298_K_kJ_per_mol_guessed_as_2RT_less": {"rev-vdW-DF2": 202.9, "r²SCAN-D4": 190.6, "r²SCAN+rVV10": 217.3, "range": "26.7 kJ/mol, 13% of their mean size"}}], "parts_of_the_first_static_energy_kJ_per_mol": {"parting_the_rigid_molecules_in_rev-vdW-DF2": 285.1, "their_relaxing_in_the_gas_in_rev-vdW-DF2": -30.7, "the_D4_term_of_r²SCAN-D4": 141.5}, "in_rev-vdW-DF2": {"mean_bonds_Å": {"measured": {"Dy–O": 2.375, "Dy to Dy (bridged, and perhaps no bond)": 3.939}, "relaxed_crystal": {"Dy–O": 2.38, "Dy to Dy (bridged, and perhaps no bond)": 3.933}, "gas": {"Dy–O": 2.379, "Dy to Dy (bridged, and perhaps no bond)": 3.931}}, "crystal": {"density_g_per_cm3": 1.633, "short_contacts_between_molecules_Å": {"O···H": 2.23, "C···H": 2.63, "H···H": 2.22}, "space_group": "P-1", "hall_symbol": "-P 1", "cell_Å_and_degrees": [13.637, 13.709, 14.148, 86.469, 86.152, 80.93], "fractional_sites": "Dy 0.0158 0.3911 0.0970; Dy 0.4771 0.1047 0.5922; O 0.3427 0.2766 0.0360; O 0.2416 0.5090 0.2627; O 0.9580 0.0936 0.2139; O 0.7254 0.2965 0.0358; O 0.1604 0.4604 0.6551; O 0.1757 0.3198 0.0573; O 0.1149 0.4535 0.1961; O 0.0036 0.2419 0.1671; O 0.8652 0.3622 0.0524; O 0.9089 0.4489 0.2224; O 0.0385 0.2813 0.9229; O 0.0314 0.4398 0.9347; O 0.1411 0.1686 0.6437; O 0.3321 0.9327 0.8320; O 0.4971 0.4060 0.6881; O 0.7289 0.2563 0.4656; O 0.3022 0.0189 0.1926; O 0.3069 0.1482 0.6034; O 0.4205 0.0078 0.7155; O 0.4677 0.2554 0.6504; O 0.6020 0.1698 0.5064; O 0.6073 0.0642 0.6919; O 0.3976 0.2118 0.4282; O 0.4397 0.0527 0.4448; C 0.2617 0.3300 0.0804; C 0.2080 0.4506 0.2007; C 0.9380 0.1849 0.1687; C 0.8166 0.2914 0.0723; C 0.1148 0.4673 0.7436; C 0.2840 0.3923 0.1486; C 0.8458 0.2041 0.1277; C 0.0996 0.3744 0.7875; C 0.4199 0.1566 0.9273; C 0.1574 0.6799 0.2650; C 0.0685 0.9620 0.2878; C 0.5993 0.3674 0.9313; C 0.0805 0.6048 0.5620; C 0.0444 0.1072 0.9467; C 0.3219 0.2142 0.9625; C 0.1683 0.5776 0.3143; C 0.0518 0.0714 0.2599; C 0.6931 0.3837 0.9752; C 0.1752 0.5537 0.6052; C 0.0722 0.1884 0.8780; C 0.0575 0.3674 0.8790; C 0.2364 0.1223 0.6571; C 0.3363 0.9981 0.7557; C 0.5234 0.3221 0.6397; C 0.6435 0.2442 0.5187; C 0.3511 0.0174 0.2734; C 0.2434 0.0498 0.7317; C 0.6106 0.3204 0.5808; C 0.3484 0.1127 0.3091; C 0.1186 0.1866 0.4733; C 0.4360 0.7776 0.7896; C 0.3784 0.5214 0.7721; C 0.8299 0.0920 0.4577; C 0.2451 0.9389 0.0655; C 0.3785 0.3865 0.4381; C 0.1275 0.2392 0.5628; C 0.4224 0.8649 0.8525; C 0.4034 0.4150 0.7447; C 0.7705 0.1776 0.4033; C 0.3051 0.9230 0.1523; C 0.3502 0.3042 0.3843; C 0.3942 0.1236 0.3914; H 0.3612 0.3979 0.1589; H 0.7965 0.1487 0.1371; H 0.1213 0.3087 0.7471; H 0.4083 0.1128 0.8676; H 0.4536 0.1061 0.9840; H 0.4724 0.2071 0.9018; H 0.1055 0.7322 0.3078; H 0.1276 0.6794 0.1945; H 0.2297 0.7067 0.2571; H 0.1373 0.9435 0.3261; H 0.0768 0.9177 0.2246; H 0.0064 0.9405 0.3340; H 0.5738 0.4317 0.8836; H 0.6135 0.3017 0.8882; H 0.5393 0.3577 0.9856; H 0.0957 0.6729 0.5220; H 0.0538 0.5568 0.5129; H 0.0220 0.6247 0.6178; H 0.0681 0.0347 0.9160; H 0.9634 0.1169 0.9628; H 0.0808 0.1081 0.0137; H 0.2854 0.2621 0.9053; H 0.2698 0.1653 0.9929; H 0.1978 0.5785 0.3846; H 0.0971 0.5489 0.3217; H 0.0465 0.1168 0.3222; H 0.1121 0.0925 0.2111; H 0.7529 0.3937 0.9211; H 0.6807 0.4494 0.0182; H 0.2019 0.6011 0.6546; H 0.2349 0.5322 0.5509; H 0.1531 0.1812 0.8623; H 0.0361 0.1903 0.8103; H 0.1762 0.0307 0.7693; H 0.6511 0.3826 0.5799; H 0.3111 0.1766 0.2690; H 0.1047 0.2408 0.4130; H 0.0562 0.1440 0.4822; H 0.1872 0.1357 0.4556; H 0.5010 0.7245 0.8113; H 0.4488 0.8011 0.7145; H 0.3702 0.7399 0.7976; H 0.3057 0.5329 0.8122; H 0.3741 0.5721 0.7084; H 0.4348 0.5413 0.8165; H 0.8657 0.0367 0.4078; H 0.7810 0.0561 0.5092; H 0.8881 0.1176 0.4959; H 0.2452 0.8675 0.0339; H 0.1675 0.9710 0.0838; H 0.2764 0.9882 0.0112; H 0.3479 0.4578 0.4037; H 0.4599 0.3822 0.4369; H 0.3496 0.3825 0.5126; H 0.1893 0.2824 0.5562; H 0.0584 0.2887 0.5824; H 0.4098 0.8409 0.9273; H 0.4865 0.9051 0.8445; H 0.4122 0.3631 0.8076; H 0.3458 0.3935 0.7028; H 0.8177 0.2133 0.3499; H 0.7101 0.1532 0.3675; H 0.3834 0.8921 0.1356; H 0.2750 0.8728 0.2067; H 0.2691 0.3043 0.3878; H 0.3767 0.3085 0.3092"}, "gas": {"Dy2(C7H11O4)6": {"search": "The learned potential OrbMol-v2 relaxed 120 shaken starts, with any groups turned, and no other isomer tried. DFT relaxed the shape that it has in the crystal's start, and the potential's lowest. The second ended lower, by 19.7 kJ/mol.", "ligand_atoms_at_bonding_distance": "Dy has 8 O (×2)", "dipole_D": 0.0, "structure_Å": "Dy -1.210 -1.548 -0.056; Dy 1.210 1.548 0.056; O 0.210 -4.734 -2.945; O 1.716 -4.667 1.441; O -5.296 -3.305 -0.288; O -4.676 1.198 0.657; O -0.210 4.734 2.945; O -1.716 4.667 -1.441; O 5.296 3.305 0.288; O 4.676 -1.198 -0.657; O 2.062 2.030 -4.376; O -2.062 -2.030 4.376; O -0.516 -2.952 -1.733; O 0.303 -2.969 0.910; O -3.141 -2.617 -0.462; O -2.776 0.118 0.047; O 0.516 2.952 1.733; O -0.303 2.969 -0.910; O 3.141 2.617 0.462; O 2.776 -0.118 -0.047; O -1.965 -1.791 2.129; O 1.965 1.791 -2.129; O -1.599 -0.470 -2.703; O 1.599 0.470 2.703; O -0.046 0.079 -1.287; O 0.046 -0.079 1.287; C 0.144 -4.039 -1.769; C 0.912 -4.025 0.545; C -4.357 -2.315 -0.219; C -4.028 0.069 0.255; C -0.144 4.039 1.769; C -0.912 4.025 -0.545; C 4.357 2.315 0.219; C 4.028 -0.069 -0.255; C 1.458 1.558 -3.256; C -1.458 -1.558 3.256; C 0.856 -4.631 -0.718; C -4.864 -1.055 0.116; C -0.856 4.631 0.718; C 4.864 1.055 -0.116; C 0.257 0.841 -3.528; C -0.257 -0.841 3.528; C 0.418 -3.176 -4.825; C 2.959 -2.981 2.714; C -4.278 -5.273 0.769; C -3.265 2.188 2.403; C -0.418 3.176 4.825; C -2.959 2.981 -2.714; C 4.278 5.273 -0.769; C 3.265 -2.188 -2.403; C 4.484 1.816 -4.007; C -4.484 -1.816 4.007; C -3.557 -1.246 -3.800; C 3.557 1.246 3.800; C -0.470 -4.166 -4.090; C 1.879 -4.049 2.744; C -4.808 -4.652 -0.512; C -3.842 2.337 1.007; C 0.470 4.166 4.090; C -1.879 4.049 -2.744; C 4.808 4.652 0.512; C 3.842 -2.337 -1.007; C 3.310 2.759 -4.185; C -3.310 -2.759 4.185; C -2.230 -0.547 -4.002; C 2.230 0.547 4.002; C -0.424 0.184 -2.520; C 0.424 -0.184 2.520; H 1.404 -5.553 -0.895; H -5.928 -0.949 0.315; H -1.404 5.553 0.895; H 5.928 0.949 -0.315; H -0.094 0.811 -4.556; H 0.094 -0.811 4.556; H 1.370 -3.648 -5.110; H 0.636 -2.299 -4.198; H -0.081 -2.835 -5.746; H 3.150 -2.622 3.739; H 2.656 -2.125 2.094; H 3.900 -3.391 2.318; H -3.997 -6.322 0.587; H -5.047 -5.252 1.556; H -3.387 -4.735 1.122; H -2.736 3.113 2.679; H -4.064 2.010 3.139; H -2.548 1.355 2.443; H -0.636 2.299 4.198; H 0.081 2.835 5.746; H -1.370 3.648 5.110; H -3.150 2.622 -3.739; H -2.656 2.125 -2.094; H -3.900 3.391 -2.318; H 3.997 6.322 -0.587; H 5.047 5.252 -1.556; H 3.387 4.735 -1.122; H 2.736 -3.113 -2.679; H 4.064 -2.010 -3.139; H 2.548 -1.355 -2.443; H 4.554 1.117 -4.854; H 5.418 2.398 -3.961; H 4.395 1.247 -3.071; H -5.418 -2.398 3.961; H -4.395 -1.247 3.071; H -4.554 -1.117 4.854; H -4.080 -1.340 -4.763; H -4.195 -0.678 -3.106; H -3.405 -2.251 -3.378; H 4.080 1.340 4.763; H 3.405 2.251 3.378; H 4.195 0.678 3.106; H -1.408 -3.697 -3.757; H -0.704 -5.035 -4.721; H 2.160 -4.885 3.399; H 0.916 -3.632 3.074; H -4.034 -4.634 -1.294; H -5.689 -5.192 -0.885; H -4.524 3.196 0.941; H -3.045 2.449 0.261; H 1.408 3.697 3.757; H 0.704 5.035 4.721; H -2.160 4.885 -3.399; H -0.916 3.632 -3.074; H 4.034 4.634 1.294; H 5.689 5.192 0.885; H 4.524 -3.196 -0.941; H 3.045 -2.449 -0.261; H 3.402 3.356 -5.103; H 3.199 3.431 -3.321; H -3.402 -3.356 5.103; H -3.199 -3.431 3.321; H -1.566 -1.103 -4.684; H -2.362 0.476 -4.391; H 1.566 1.103 4.684; H 2.362 -0.476 4.391"}, "DyC21H33O12 (the monomer)": {"search": "The learned potential OrbMol-v2 relaxed 104 shaken starts, with its groups turned and its ligands swung about the metal. DFT relaxed the shape that it has in the crystal's start, and the potential's lowest. The second ended lower, by 21.9 kJ/mol.", "net_unpaired_electrons": 0, "ligand_atoms_at_bonding_distance": "Dy has 6 O", "dipole_D": 0.32, "structure_Å": "Dy 0.226 -0.044 -0.185; O -3.696 -0.524 -2.227; O -2.899 3.012 0.673; O 3.686 1.639 -2.468; O 2.617 -2.875 -2.692; O 1.624 0.931 3.923; O -1.830 -2.084 3.199; O -1.542 -0.362 -1.533; O -1.064 1.755 0.220; O 1.841 1.059 -1.283; O 1.300 -1.675 -1.288; O 1.289 0.412 1.740; O -0.795 -1.390 1.302; C -2.733 0.099 -1.497; C -2.312 1.964 0.038; C 2.805 0.697 -2.040; C 2.273 -1.693 -2.118; C 0.946 0.251 2.960; C -0.881 -1.338 2.576; C -3.179 1.210 -0.768; C 3.060 -0.600 -2.505; C -0.084 -0.570 3.439; C -3.305 -2.935 -1.979; C -2.056 3.022 2.975; C 4.071 3.152 -0.574; C 0.520 -4.053 -3.184; C 2.007 3.190 3.042; C -3.895 -1.855 1.897; C -3.312 -1.742 -2.919; C -2.090 3.739 1.637; C 3.499 2.991 -1.971; C 1.799 -4.030 -2.366; C 2.632 1.875 3.475; C -2.783 -2.783 2.353; H -4.225 1.497 -0.829; H 3.892 -0.763 -3.186; H -0.270 -0.616 4.509; H -3.090 -3.854 -2.547; H -4.285 -3.051 -1.493; H -2.533 -2.819 -1.204; H -1.503 3.629 3.709; H -1.554 2.047 2.893; H -3.075 2.864 3.357; H 5.134 2.870 -0.554; H 3.521 2.530 0.146; H 3.986 4.204 -0.258; H -0.038 -4.979 -2.974; H -0.120 -3.197 -2.930; H 0.747 -4.024 -4.260; H 2.799 3.911 2.785; H 1.401 3.617 3.855; H 1.369 3.047 2.157; H -4.643 -2.424 1.323; H -3.507 -1.054 1.250; H -4.398 -1.398 2.762; H -2.330 -1.596 -3.391; H -4.077 -1.851 -3.700; H -2.591 4.714 1.715; H -1.080 3.881 1.228; H 2.428 3.241 -1.998; H 4.036 3.613 -2.700; H 1.585 -4.028 -1.287; H 2.446 -4.884 -2.606; H 3.218 1.421 2.663; H 3.275 2.008 4.356; H -2.251 -3.228 1.500; H -3.167 -3.584 2.999"}}}, "doubts": ["Some of these results are doubtful; see the notes after them."], "notes_on_the_results": {"doubts": ["Free Dy2(C7H11O4)6 wasn't fully relaxed, and has a force of 0.03 eV/Å."]}, "run_times": ["r²SCAN single point on a molecule, to choose its spin, in VASP, 2 runs (67 to 134 atoms): 84 to 185 s each on 32 vCPUs (AMD EPYC, Intel Xeon).", "rev-vdW-DF2 relaxation of a crystal and its cell in VASP (268 atoms): 4,531 s on 32 vCPUs (AMD EPYC).", "single points on a crystal, up to r²SCAN+rVV10, in VASP (268 atoms): 3,687 s on 32 vCPUs (Intel Xeon).", "rev-vdW-DF2 single point on a molecule in its crystal's shape, in VASP, 2 runs (134 atoms): 495 to 511 s each on 32 vCPUs (AMD EPYC, Intel Xeon).", "a search of a molecule's shapes, with the learned potential OrbMol-v2, 4 runs (67 to 134 atoms): 708 to 3,817 s each on 8 vCPUs (AMD EPYC, Intel Xeon).", "rev-vdW-DF2 relaxation of a molecule in VASP, 4 runs (67 to 134 atoms): 2,546 to 10,758 s each on 32 vCPUs (AMD EPYC, Intel Xeon).", "single points on a molecule, up to r²SCAN+rVV10, in VASP, 2 runs (67 to 134 atoms): 572 to 1,516 s each on 32 vCPUs (AMD EPYC, Intel Xeon).", "single points on a molecule, up to PBE0, in VASP, 2 runs (67 to 134 atoms): 1,217 to 12,025 s each on 32 vCPUs (AMD EPYC)."]}